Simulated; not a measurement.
{"formula": "NbNi2Rh", "space_group": "Pmmn", "property": "optical response and colour of a metal", "method": {"name": "r²SCAN", "program": "dft", "known_error": "In our tests on 21 metals, its reflectance near 633 nm missed the measured one by 4 percentage points in the median, but by 19 to 28 in copper, TiN and AuAl₂, and in an earlier test by 38 in VN."}, "notes": ["The spectrum is that of independent particles, without local fields or spin–orbit coupling. The free electrons' damping isn't calculated, but taken as 0.1 eV. The transitions between bands are smeared by 0.1 eV, and their lifetimes, which would smooth peaks and dips, are left out.", "A reflectance is a flat surface's at normal incidence, and the colour is that of its mirror reflection in daylight. They and ε are means over polarisations. The film is free-standing and has that mean ε, and the sunlight is AM1.5G. The sphere is far smaller than the wavelength, and a value for a range is a mean over photon energy.", "The lowest plasmon is taken as the first energy at which ε₁ rises through zero with an ε₂ under 2, or under 5 if that zero is sharp. The strongest peak of energy loss can lie far higher. Over 8 eV ε₁ often grazes zero, so the plasmon can be many eV wide, and another zero could have counted. Its energy hasn't been tested against measurement."], "structure": {"origin_choice": 2, "cell": {"a": 4.244, "b": 5.26, "c": 4.618}, "sites": [["Nb", "2a", 0.25, 0.25, 0.1638], ["Ni", "4e", 0.25, 0.0013, 0.6578], ["Rh", "2b", 0.25, 0.75, 0.1806]], "relaxed_in": "r²SCAN", "starting_structure": "a calculated one, made by putting other elements into a structure from the Materials Project or the Crystallography Open Database and relaxing it with the learned potential PET-OMat"}, "values": {"unscreened_plasma_energy_of_free_electrons_eV": 2.8, "least_unscreened_plasma_energy_over_polarisations_eV": 2.63, "polarisation_of_plasmon_and_onset": "none, as they are those of the mean ε", "lowest_plasmon_eV": 14.6, "interband_onset_eV": null, "reflectance_percent": {"450 nm": 62, "550 nm": 60, "633 nm": 60, "650 nm": 60}, "permittivity_at_633_nm": {"ε1": 11, "ε2": 36}, "interband_ε2": {"0.5 eV": 60, "0.75 eV": 54, "1 eV": 44, "1.25 eV": 42, "1.5 eV": 45, "2 eV": 36, "3 eV": 31, "5 eV": 8.7}, "colour_CIELAB": {"L*": 82, "a*": 0, "b*": -2, "C*": 2}, "sunlight_absorbed_by_an_opaque_piece_percent": 38, "daylight_through_a_10_nm_film_percent": 10, "width_of_hyperbolic_range_eV": 0.0, "absorption_of_a_small_sphere_in_water_um2_per_um3": {"400 to 700 nm": 7.3, "700 to 1350 nm": 2.7}, "mean_interband_ε2_from_800_to_2500_nm": 48}, "ground_state": {"method": "r²SCAN", "program": "dft", "energy_above_hull_meV_per_atom": 4, "magnetic_order": "none"}, "notes_on_the_results": {"notes": ["The free electrons' plasma energy is 2.80 eV (2.9 along a, 2.6 along b and 2.8 along c). The mean ε₁ first rises through zero at 0.29 eV, but with an ε₂ of 87 that is too damped to count as a plasmon. The lowest zero that is sharp, or has little loss, is the plasmon at 14.60 eV.", "The mean ε₂ of the transitions between bands is already over 1 at 0.3 eV, the lowest energy that is looked at, so no onset is given. A clear window, in which it stays under 1 just above the plasmon, is looked for only where the plasmon lies under 5 eV.", "At 633 nm, by axis, ε is −0.16 + 28i along a, 20 + 39i along b and 12 + 39i along c.", "The absorption of a small sphere of it in water has no strong, clear peak between 0.5 and 5 eV, but rises to 54 μm² per μm³ by 5 eV. The sphere's plasmon needs ε₁ near −3.5 and a small ε₂.", "From 2.44 eV to 2.92 eV, ε₁ is negative for one polarisation and positive for another, and that is the widest of several such stretches. But to count as hyperbolic it has to be larger in size than ε₂ in both, and no such range is 0.05 eV wide. Within that stretch it comes nearest at 2.62 eV, where ε is 7.1 + 30i along a, −3.7 + 37i along b and −8.7 + 37i along c."]}, "run_times": {"this_property": ["r²SCAN single point with independent-particle optics (8 atoms, 560 k-points, 280-point k-mesh for the optics, 141 bands, k·p interpolation between the k-points): 2.4 min on 4 vCPUs (AMD EPYC)."]}}